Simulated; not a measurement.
{"formula": "Cs3LiV2Cl9", "space_group": "C2/m", "property": "refractive index and optical absorption", "method": {"name": "r²SCAN+U+rVV10 by independent particles, moved to HSE06's gap, without excitons, local fields, phonons or spin–orbit coupling", "program": "dft", "known_error": "Our tests don't cover a spectrum that fails its checks."}, "notes": ["HSE06 can hold up moments and open a false gap in a compound that is really a metal, as many with one d electron or a mixed valence are.", "The remaining notes are on the crystal's structure and ground state.", "In our tests on five chlorides and bromides, the gap in r²SCAN with a U was up to 1.5 eV too narrow.", "r²SCAN+U+rVV10 can choose the wrong magnetic order, or give one to a crystal that really has none.", "With a U, an order of the d orbitals can distort a crystal far more than it really does."], "caution": "Some of these results are doubtful; see the notes after them.", "values": {"refractive_index_at_589_nm": null, "onset_of_direct_absorption_at_1_per_μm_eV": null}, "structure": {"cell": {"a": 12.231, "b": 7.123, "c": 8.71, "beta": 90.52}, "sites": [["Cs", "2a", 0, 0, 0], ["Cs", "4i", 0.3325, 0, 0.3398], ["Li", "2c", 0, 0, 0.5], ["V", "4i", 0.3351, 0, 0.831], ["Cl", "2b", 0, 0.5, 0], ["Cl", "4e", 0.25, 0.25, 0], ["Cl", "4i", 0.1721, 0, 0.6772], ["Cl", "8j", 0.085, 0.2572, 0.3245]], "relaxed_in": "r²SCAN+U+rVV10 (U = 1 eV on V)", "starting_structure": "a calculated one from the Alexandria database"}, "ground_state": {"method": "r²SCAN+U+rVV10", "program": "dft", "energy_above_hull_meV_per_atom": 44, "magnetic_order": "antiferromagnetic"}, "notes_on_the_results": {"notes": ["The unshifted direct gap is under 0.15 eV. The dipoles grow as one over that gap, and a shift doesn't shrink them, so the absorption near the edge can be far too high. So none of the figures in these notes is given as a value.", "Optical spectrum by independent particles, in the DFT code with r²SCAN+U+rVV10, without excitons, local fields, phonons or spin–orbit coupling. Every transition is moved up by 0.44 eV, which makes the least direct gap 0.58 eV, as in HSE06. That is also its band gap.", "The transition across r²SCAN+U+rVV10's least direct gap is weak: its Kane energy 2|p|²/m is 0.06 eV, as a mean over polarisations. No transition at that point up to 3.0 eV higher has a mean Kane energy of 1 eV. But absorption is strong just above that gap, from transitions at other k-points, so this one doesn't describe the edge, which is given no Kane energy.", "Averaged over polarisations, absorption reaches 1 per μm (10⁴ cm⁻¹) at 0.58 eV, which is at the band gap of 0.58 eV, and 10 per μm at 0.59 eV. At 589 nm (2.10 eV) it is under 0.01 per μm.", "The polarisations' onsets lie close together: their spread, from where one reaches 1 per μm to where all do, is 0.05 eV.", "Up to 8 eV, the mean ε₂, smoothed by 0.1 eV, has peaks of 14 at 0.6 eV, 0.52 at 2.6 eV, 1.1 at 5.3 eV and 2.6 at 6.4 eV.", "With the ions held, the mean permittivity is 7.16 in the static limit, for a long-wave index of 2.68 and a birefringence of 1.913. At 589 nm the mean refractive index is 1.81 (1.62 at 43° from a, 1.90 at 42° from c and 1.90 along b), with a birefringence of 0.283. That photon's energy lies above the direct gap, so the index there is the real part of a complex one, and can change fast with the wavelength. The mean index rises by 0.1525 from 656 to 486 nm, for an Abbe number of 5.3, which doesn't count, since the crystal absorbs at or near those wavelengths.", "Sunlight (AM1.5G) offers 63.3 mA/cm² above the band gap of 0.58 eV, of which a film 500 nm thick on a mirror, with no reflection at its front, absorbs 24.0. With only the radiative loss of a perfect absorber with that gap, the film's efficiency would be 6.4%.", "The shift exceeds the gap that it corrects, so the strength of the absorption near the edge is uncertain. In a magnet one shift for all transitions is crude, and those within an ion's own shell, which colour many such crystals, are missing.", "The remaining notes are on the crystal's structure and ground state.", "The crystal's relaxation began in space group P-3m1 with 15 atoms in the primitive cell, and didn't keep that symmetry."]}, "run_times": {"this_property": ["HSE06 single point with band energies, 3 runs (30 atoms, 12 k-points, spin-polarised): from 97 s (bands at 5 k-points) to 3.7 min (bands at 7 k-points) on 32 vCPUs (Intel Xeon), summing to 8.8 min.", "PBEsol+U single point, 2 runs (30 atoms, 4 k-points, spin-polarised): 18 to 24 s each on 4 vCPUs (Intel Xeon).", "PBEsol+U search for the lowest filling of the orbitals (30 atoms, 4 k-points, spin-polarised, light settings): 8.0 min on 4 vCPUs (Intel Xeon).", "r²SCAN+U+rVV10 single point with independent-particle optics (30 atoms, 144 k-points, 276 bands, k·p interpolation between the k-points, spin-polarised): 7.3 min on 16 vCPUs (Intel Xeon).", "r²SCAN+U+rVV10 single point with independent-particle optics (30 atoms, 144 k-points, 1 k-point for the optics, 58 empty bands, spin-polarised): 2.6 min on 16 vCPUs (Intel Xeon).", "Together these used 7.9 vCPU-hours."]}}